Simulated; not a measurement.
{"formula": "CsTiBr3", "space_group": "C2/m", "property": "surface energy and band edges", "of": {"face": "(2 0 -1)", "terminations": ["half a plane of Br, with Ti at 0.42 Å beneath it as cut", "half a plane of Br, with CsBr at 1.53 Å beneath it as cut"]}, "method": {"name": "r²SCAN+U+rVV10 (U = 1.4 eV on Ti) on a slab", "program": "dft", "known_error": "Magnets with a gap are untested, and on ten faces of other crystals ionisation energies were on average 0.8 eV too low in r²SCAN and 0.4 eV off in HSE06, and up to 1.7 and 1.1 too low. No slab in those tests had a U."}, "notes": ["The slab was started in the crystal's magnetic order, and no other was tried at the face.", "The band edges are the crystal's own, and leave out the face's states in the gap, which either side may hold.", "The moments are sizes, for each element's outermost atoms, however deep those lie. Each is within a sphere whose radius is about 0.4 of its atom's shortest bond, so a change in that bond at the face changes the value by that alone.", "The cut leaves half of one plane on each side, and a face that ends in a whole plane can have very different values.", "The cut breaks 14.4 Cs–Br (3.78 to 3.96 Å) and 4.3 Ti–Br (2.69 to 2.71 Å) bonds per nm², for the two new faces together.", "The slab's two sides differ, so its energy and stress are their means, and any pair of numbers is in the order of the terminations.", "The slab is bare and stoichiometric. A learned potential (PET-OMat) chose its cut and starting positions, from which r²SCAN+U+rVV10 relaxed it, with its middle held. A reconstruction may have been missed.", "The remaining notes are on the crystal's structure and ground state.", "The crystal's structure is within 0.1 Å of space group P6_3/mmc.", "In our tests on five chlorides and bromides, the gap in r²SCAN with a U was up to 1.5 eV too narrow.", "r²SCAN+U+rVV10 can choose the wrong magnetic order, or give one to a crystal that really has none.", "With a U, an order of the d orbitals can distort a crystal far more than it really does."], "caution": "Some of these results are doubtful; see the notes after them.", "values": {"mean_surface_energy_J_per_m2": null, "ionisation_energy_eV": [5.38, 4.69], "electron_affinity_eV": [3.48, 2.79], "filled_surface_states_above_valence_top_eV": 0.17, "mean_tensile_surface_stress_averaged_over_directions_N_per_m": 0.2, "outer_atoms_move_out_from_slab_middle_A": [{"Br": 0.63}, {"Br": -0.18}], "moment_within_spheres_of_topmost_atoms_μB": [{"Ti": 1.58}, {"Ti": 1.55}], "their_moment_within_spheres_in_the_crystal_μB": [{"Ti": 1.67}, {"Ti": 1.57}]}, "structure": {"cell": {"a": 13.143, "b": 7.563, "c": 6.491, "beta": 90.43}, "sites": [["Cs", "4i", 0.3331, 0, 0.2499], ["Ti", "2a", 0, 0, 0], ["Ti", "2c", 0, 0, 0.5], ["Br", "4i", 0.165, 0, 0.7528], ["Br", "8j", 0.0818, 0.2482, 0.2539]], "relaxed_in": "r²SCAN+U+rVV10 (U = 1.4 eV on Ti)", "starting_structure": "a measured one from the Crystallography Open Database", "slab": {"atoms": 100, "thickness_A": 23.2, "surface_cell": {"a": 9.95, "b": 14.61, "gamma": 106.7}}}, "ground_state": {"method": "r²SCAN+U+rVV10", "program": "dft", "energy_above_hull_meV_per_atom": 0, "magnetic_order": "antiferromagnetic", "kind_of_order_is_decided_in_this_method": false}, "notes_on_the_results": {"notes": ["Those differ slightly, which adds to the error of any difference between the runs, and can by itself fail a check.", "Relaxed in a learned potential, the crystal would itself distort in this face's cell. That may have lowered the surface energy by up to 0.04 J/m², so it isn't given as a value. The slab's free planes may have distorted too, so its other values are less sure.", "Relaxing moves Br atoms by up to 2.0 Å, so the values are of a face that has rearranged, and may no longer end as it was cut.", "A calculation of the band edges in HSE06 failed.", "In the slab's middle, the orbitals that have a U started from the crystal's own filling. Near its faces they went on from a thinner slab's, which had started from that too. The free atoms were slightly shaken. Some or all of the outer Ti ions ended in another filling than the crystal's. The outer ions' other fillings weren't searched, and one may lie lower.", "The remaining notes are on the crystal's structure and ground state.", "The crystal's relaxation began in space group P6_3/mmc with 10 atoms in the primitive cell, and didn't keep that symmetry.", "The magnetic order is undecided, since the lowest states are too close to rank with confidence.", "The gap depends on the order: in r²SCAN+U+rVV10 and on the same k-points, another state, with a net moment of 2.0 μB per formula unit, has a gap that is 0.12 eV narrower."]}, "run_times": {"this_property": ["The learned potential PET-OMat, first guess at the structure, which DFT may not use (20 atoms): 10 s on 4 vCPUs (AMD EPYC).", "The learned potential PET-OMat, screening and relaxations of candidate slabs, 4 runs (at most 96 atoms): from 56 s (1 face) to 3.9 min (12 faces) on 16 vCPUs, summing to 7.2 min.", "r²SCAN+U+rVV10 relaxation in a fixed cell, with its SCF unconverged (60 atoms, 3 k-points, spin-polarised, cell with vacuum, 2 steps): 83 min on 16 vCPUs (AMD EPYC).", "r²SCAN+U+rVV10 relaxation in a fixed cell (60 atoms, 3 k-points, spin-polarised, cell with vacuum, 7 steps): 2.1 h on 32 vCPUs (AMD EPYC).", "r²SCAN+U+rVV10 single point, 14 runs (spin-polarised): from 12 s (20 atoms, 28 k-points) to 12 min (100 atoms, 6 k-points, cell with vacuum) on 16 vCPUs (AMD EPYC), summing to 36 min.", "r²SCAN+U+rVV10 single point (60 atoms, 10 k-points, spin-polarised, cell with vacuum): 7.3 min on 32 vCPUs (AMD EPYC).", "r²SCAN+U+rVV10 relaxation in a fixed cell, 8 runs (spin-polarised): from 50 s (20 atoms, 28 k-points, 4 steps) to 20 min (60 atoms, 4 k-points, cell with vacuum, 13 steps) on 16 vCPUs (AMD EPYC), summing to 61 min.", "r²SCAN+U+rVV10 relaxation in a fixed cell (100 atoms, 3 k-points, spin-polarised, cell with vacuum, 5 steps): 4.0 min on 32 vCPUs (AMD EPYC).", "r²SCAN+U+rVV10 single point with band energies, 3 runs (spin-polarised): from 12 s (20 atoms, 16 k-points, bands at 1 k-point) to 12 min (100 atoms, 6 k-points, bands at 14 k-points, cell with vacuum) on 16 vCPUs (AMD EPYC), summing to 23 min.", "HSE06 single point with band energies, 2 runs (20 atoms, 16 k-points, bands at 6 k-points, spin-polarised): 64 to 75 s each on 32 vCPUs (AMD EPYC).", "PBEsol+U single point, 2 runs (20 atoms, 4 k-points, spin-polarised): 12 to 22 s each on 4 vCPUs (AMD EPYC).", "PBEsol+U search for the lowest filling of the orbitals (20 atoms, 4 k-points, spin-polarised, light settings): 56 s on 4 vCPUs (AMD EPYC).", "HSE06 single point, with its SCF unconverged, 4 runs (60 atoms, 2 k-points, spin-polarised, cell with vacuum): 11 to 19 min each on 32 vCPUs (AMD EPYC), summing to 60 min.", "r²SCAN+U+rVV10 single point, with its SCF unconverged (100 atoms, 6 k-points, spin-polarised, cell with vacuum): 47 min on 32 vCPUs (AMD EPYC).", "r²SCAN+U+rVV10 single point (100 atoms, 6 k-points, spin-polarised, cell with vacuum): 3.9 h on 32 vCPUs (Intel Xeon).", "Together these used 313 vCPU-hours.", "These runs were for 6 cuts of its faces together."]}}